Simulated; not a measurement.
{"formula": "C16H11N2OP", "space_group": "P-1", "property": "effective masses", "method": {"name": "r²SCAN+rVV10 without spin–orbit coupling or phonons, as the bare bands' conductivity masses, averaged over each edge's carriers at 300 K", "program": "The DFT code and BoltzTraP2 26.3.1"}, "notes": ["A carrier's mass is the harmonic mean over directions.", "The distance to the next band is the least at one k-point, among the states within 0.1 eV of the edge.", "A density-of-states mass gives the effective density of states at 300 K, and can lie under the conductivity mass where a band isn't parabolic.", "Values are capped at 50 mₑ. A heavier mass is only rough, and the interpolation's noise can make it far too light.", "Coordinates of k are in the reciprocal axes of the conventional cell.", "The remaining notes are on the crystal's structure and ground state.", "In a crystal of molecules, the gap in r²SCAN+rVV10 was typically 35 to 45% narrower than by G₀W₀ in our tests."], "structure": {"cell": {"a": 7.412, "b": 9.492, "c": 9.884, "alpha": 88.56, "beta": 72.66, "gamma": 68.55}, "sites": [["C", "2i", 0.0021, 0.2005, 0.0414], ["C", "2i", 0.0861, 0.6764, 0.0286], ["C", "2i", 0.1302, 0.1402, 0.5274], ["C", "2i", 0.1449, 0.2775, 0.4848], ["C", "2i", 0.1856, 0.6716, 0.7374], ["C", "2i", 0.2295, 0.5448, 0.9459], ["C", "2i", 0.2231, 0.0655, 0.6258], ["C", "2i", 0.2526, 0.3408, 0.5398], ["C", "2i", 0.2791, 0.542, 0.7972], ["C", "2i", 0.3374, 0.3727, 0.1341], ["C", "2i", 0.3292, 0.1292, 0.6834], ["C", "2i", 0.3451, 0.4029, 0.995], ["C", "2i", 0.3439, 0.267, 0.6407], ["C", "2i", 0.3978, 0.848, 0.0835], ["C", "2i", 0.4659, 0.2303, 0.1551], ["C", "2i", 0.4807, 0.2901, 0.8838], ["H", "2i", 0.0436, 0.6856, 0.1438], ["H", "2i", 0.0435, 0.0939, 0.4838], ["H", "2i", 0.0707, 0.3353, 0.4088], ["H", "2i", 0.117, 0.0956, 0.9809], ["H", "2i", 0.2256, 0.6751, 0.6225], ["H", "2i", 0.208, 0.9601, 0.6613], ["H", "2i", 0.24, 0.4569, 0.2237], ["H", "2i", 0.2664, 0.4466, 0.5037], ["H", "2i", 0.2884, 0.9381, 0.1658], ["H", "2i", 0.3951, 0.073, 0.7639], ["H", "2i", 0.4658, 0.2024, 0.2623], ["P", "2i", 0.471, 0.3598, 0.7133], ["O", "2i", 0.336, 0.6381, 0.3883], ["N", "2i", 0.0454, 0.7987, 0.8168], ["N", "2i", 0.4057, 0.8779, 0.9493]], "relaxed_in": "r²SCAN+rVV10", "starting_structure": "a measured one from the Crystallography Open Database"}, "values": {"electron_mass_mₑ": 7.5, "electron_masses_by_direction_mₑ": {"at 6° from a": 3.2, "at 11° from the normal to the ac plane": 13, "at 4° from the normal to the ab plane": "over 50"}, "electron_density_of_states_mass_mₑ": 6.0, "effective_density_of_conduction_states_at_300_K_per_cm3": 3.7e+20, "conduction_bottom_at": "zone-boundary point k = (0.5, 0, 0)", "distance_to_the_next_conduction_band_eV": 0.1, "hole_mass_mₑ": 6.5, "hole_masses_by_direction_mₑ": {"at 2° from [1−10]": 2.4, "at 17° from [110]": 27, "at 3° from the normal to the ab plane": "over 50"}, "hole_density_of_states_mass_mₑ": 9.2, "effective_density_of_valence_states_at_300_K_per_cm3": 7e+20, "valence_top_at": "zone-boundary point k = (0.5, 0, 0.5)", "distance_to_the_next_valence_band_eV": 0.0}, "ground_state": {"method": "r²SCAN+rVV10", "program": "dft", "energy_above_hull_meV_per_atom": 241, "magnetic_order": "none"}, "notes_on_the_results": {"notes": ["Electrons, whose edge lies at the zone-boundary point k = (0.5, 0, 0): 3.24 mₑ at 6° from a, 12.9 at 11° from the normal to the ac plane and 61 at 4° from the normal to the ab plane, with a harmonic mean of 7.46. Their density-of-states mass, with all bands and valleys, is 6.02 mₑ. At the edge's own wavevector, the next band lies 0.24 eV higher. Among the states within 0.1 eV of the edge, that vertical distance falls to about 0.10 eV.", "The valence band comes within 0.02 eV of its top at the zone-boundary point k = (0.5, 0, 0) too.", "Holes, whose edge lies at the zone-boundary point k = (0.5, 0, 0.5): 2.44 mₑ at 2° from [1−10], 26.8 at 17° from [110] and 76 at 3° from the normal to the ab plane, with a harmonic mean of 6.52. Their band comes within 0.02 eV of that edge at the zone-boundary point k = (0.5, 0, 0), where the gap counts as direct. Their density-of-states mass, with all bands and valleys, is 9.16 mₑ. At the edge's own wavevector, the next band lies 0.03 eV lower. Among the states within 0.1 eV of the edge, that vertical distance falls to zero.", "The remaining notes are on the crystal's structure and ground state.", "Its volume ends 6% smaller than in the measured structure from which it began. The calculation leaves out thermal and zero-point expansion."], "on_the_method": {"known_error": "We have no test on crystals of molecules or on bands as narrow as its electrons' and holes', whose masses depend strongly on the functional, and whose real carriers often hop as small polarons."}}, "run_times": {"this_property": ["r²SCAN+rVV10 single point with band energies, 5 runs (62 atoms, 18 k-points): from 8 s (bands at 1 k-point) to 57 s (bands at 320 k-points) on 16 vCPUs, summing to 2.8 min.", "BoltzTraP2, band interpolation and Boltzmann transport (62 atoms, 9 bands, 308 irreducible k-points): 3 s on 4 vCPUs (AMD EPYC).", "Together these used 44 vCPU-minutes."]}}